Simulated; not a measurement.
{"formula": "MgCdSn2P4", "space_group": "I-4", "property": "lattice thermal conductivity", "of": {"temperature_K": 600}, "method": {"name": "the phonons' Boltzmann equation with three-phonon, four-phonon and isotope scattering, and wave-like tunnelling between branches, on forces from r²SCAN+rVV10", "program": "The DFT code, phono3py 4.13 and FourPhonon 1.3, with our own scripts for the force constants", "known_error": "In our test of r²SCAN near 300 K on 44 crystals that are bonded in three dimensions, it lay typically 13% above single crystals' measured values and 50% above polycrystals', and one in ten was off by a factor of 2."}, "notes": ["Mg and Cd are ordered here on sites with like surroundings, over which a real sample may mix them at random. The conductivity is the ordered model's. Scattering by disorder is left out, so the disordered alloy's may be several times lower, above all where it mixes unlike masses.", "The conductivity is a mean over directions, for the perfect lattice as it is at 0 K, whether or not that survives to this temperature.", "The force constants were fitted to the forces in 178 randomly displaced supercells, with Born charges found by perturbation theory with r²SCAN.", "The strongest bonds set the cubic forces' share, which says little of a loosely held atom.", "The carriers' medians are weighted by the heat that each mode carries, and that of the free path needn't be the product of the other two. These medians follow whichever modes still carry the heat, so more scattering can raise them.", "Branches are counted from the lowest at each wavevector.", "The phonons' mesh has 1,210 wavevectors, and a listed mode's share of the heat is that of all its equivalent wavevectors together. The modes nearest Γ also stand for the longer waves that the mesh misses, so their shares, and those of the lowest frequencies, depend on the mesh. The four-phonon rates are sampled at random, so the lifetime and share of a mode that is scattered mostly that way can be far off.", "Tunnelling between branches is in the conductivity, and is left out of the shares of the heat and of the medians. Tunnelling isn't calculated again for any figure in grains, with one isotope or without four-phonon scattering.", "The grains' walls are taken to scatter every phonon.", "Wavevectors q are in the reciprocal axes of the conventional cell.", "The values leave out spin–orbit coupling.", "The remaining notes are on the crystal's structure and ground state.", "The gap in r²SCAN+rVV10 is typically 20 to 30% too narrow, by our tests."], "structure": {"cell": {"a": 5.898, "c": 11.496}, "sites": [["Mg", "2a", 0, 0, 0], ["Cd", "2c", 0, 0.5, 0.25], ["Sn", "2b", 0, 0, 0.5], ["Sn", "2d", 0, 0.5, 0.75], ["P", "8g", 0.2447, 0.2529, 0.6236]], "relaxed_in": "r²SCAN+rVV10", "starting_structure": "a calculated one from the Open Quantum Materials Database"}, "values": {"conductivity_W_per_m_K": 6.2, "isotopically_pure_conductivity_W_per_m_K": 6.3, "conductivity_in_100_nm_grains_W_per_m_K": 2.9, "lattice_thermal_diffusivity_mm2_per_s": 3.8, "isochoric_heat_capacity_MJ_per_m3_K": 1.61, "heat_carriers": {"median_free_path_nm": 140, "median_speed_km_per_s": 2.3, "median_lifetime_ps": 50, "percent_of_heat_capacity_that_carries_half_the_heat": 0.55}, "frequency_below_which_heat_is_carried_cm-1": {"50%": 38, "90%": 79}, "percent_of_heat_by_frequency_cm-1": {"0 to 20": 15, "20 to 40": 42, "40 to 60": 27, "60 to 80": 7, "80 to 100": 3, "100 to 120": 3, "over 120": 3}, "percent_of_heat_by_branch": {"1": 31, "2": 36, "3": 19, "4": 1, "5": 3, "6": 1, "7 to 24": 9}, "modes_that_carry_the_most_heat": [{"branch": 2, "at": "q = (1/11, 0, 0)", "equivalent_wavevectors": 4, "frequency_cm-1": 16, "speed_km_per_s": 3.0, "lifetime_ps": 250, "percent_of_heat": 4.3}, {"branch": 3, "at": "q = (1/11, 0, 1/5)", "equivalent_wavevectors": 8, "frequency_cm-1": 39, "speed_km_per_s": 4.7, "lifetime_ps": 51, "percent_of_heat": 4.1}, {"branch": 1, "at": "q = (1/11, 0, 0)", "equivalent_wavevectors": 4, "frequency_cm-1": 15, "speed_km_per_s": 2.8, "lifetime_ps": 270, "percent_of_heat": 4.0}, {"branch": 2, "at": "q = (1/11, 0, 1/5)", "equivalent_wavevectors": 8, "frequency_cm-1": 24, "speed_km_per_s": 3.0, "lifetime_ps": 120, "percent_of_heat": 3.7}, {"branch": 3, "at": "q = (1/11, 0, 0)", "equivalent_wavevectors": 4, "frequency_cm-1": 24, "speed_km_per_s": 4.6, "lifetime_ps": 82, "percent_of_heat": 3.4}, {"branch": 3, "at": "q = (1/11, 1/11, 1/5)", "equivalent_wavevectors": 8, "frequency_cm-1": 49, "speed_km_per_s": 4.7, "lifetime_ps": 33, "percent_of_heat": 2.3}, {"branch": 2, "at": "q = (1/11, 1/11, 0)", "equivalent_wavevectors": 4, "frequency_cm-1": 24, "speed_km_per_s": 3.0, "lifetime_ps": 140, "percent_of_heat": 2.3}, {"branch": 3, "at": "q = (1/11, 1/11, 0)", "equivalent_wavevectors": 4, "frequency_cm-1": 36, "speed_km_per_s": 4.7, "lifetime_ps": 58, "percent_of_heat": 2.2}], "heat_capacity_weighted_anharmonic_linewidth_percent_of_frequency": 1.5, "cubic_forces_at_classical_thermal_displacements_percent_of_harmonic": 25, "four_phonon_percent_of_heat_carrying_phonons_scattering": 25, "tunnelling_percent_of_conductivity": 2}, "ground_state": {"method": "r²SCAN+rVV10", "program": "dft", "energy_above_hull_meV_per_atom": 0, "magnetic_order": "none"}, "notes_on_the_results": {"notes": ["The conductivity would be 38% higher without four-phonon scattering, and unchanged in the relaxation-time approximation.", "Our own correction for the longest sound waves, which phono3py's mesh samples poorly, gives 15% of the conductivity.", "A separate calculation of its harmonic spectrum, by frozen waves, found no imaginary mode at its own wavevectors."]}, "run_times": {"this_property": ["Drawing of randomly displaced supercells: 2 s on 4 vCPUs (AMD EPYC).", "r²SCAN+rVV10 single point, 144 runs: from 5 s (32 atoms, 2×2×2 k-mesh) to 17 s (32 atoms, 12 k-points) on 16 vCPUs, summing to 24 min.", "r²SCAN+rVV10 single point, 38 runs (24 atoms): from 14 s to 20 s (both of those: 12 k-points) on 4 vCPUs (AMD EPYC), summing to 11 min.", "r²SCAN DFPT permittivity and Born charges with their ground state (8 atoms, 128 k-points, 128-point k-mesh for the density and further k-points of its own for the field's response): 30 s on 16 vCPUs (AMD EPYC).", "phono3py and FourPhonon, phonon Boltzmann transport with three-phonon scattering and randomly sampled four-phonon processes, after a fit of force constants to given forces (8 atoms, 1,210 three-phonon q-points): 3.2 min on 16 vCPUs (AMD EPYC).", "Together these used 8.1 vCPU-hours."]}}